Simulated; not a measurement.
{"reaction": "[RuO(OH)₄] + C₄H₆O₆ ⇌ [RuO₂(C₄H₄O₆)(H₂O)] + 2 H₂O", "what": "Exchange of hydroxide, oxide or water for C₄H₆O₆, to give Ru(VI) with 1 × L-tartrate, at a net charge of 0", "ligand": {"name": "L-tartrate", "as_a_neutral_molecule": "C₄H₆O₆", "SMILES_without_its_movable_protons,_and_with_its_donors_numbered": "[O-:2]C(=[O:3])[C@H]([O-:1])[C@@H]([O-:6])C([O-:4])=[O:5]"}, "about": "An equilibrium in water at 25 °C and infinite dilution, of the sort that decides what wet etches, cleans and polishes dissolve and keep in solution. A complex here has one central atom, and is given in its lowest form found, with whatever number of bound waters that has. Ions and ligands are crossed to fill series, so many of these species would really precipitate, polymerise or react further, or form too slowly to be seen, and none of that is considered.", "series": ["Exchange of hydroxide, oxide or water for C₄H₆O₆, to give M(VI) with 1 × L-tartrate, at a net charge of 0", "Exchange of hydroxide, oxide or water for L, with a charge of 0, to give Ru(VI) with 1 × L, at a net charge of 0", "Exchange of hydroxide, oxide or water for C₄H₆O₆, to give Ru(VI) with n × L-tartrate, at a net charge of 0", "Exchange of hydroxide, oxide or water for C₄H₆O₆, to give Ru(VI) with 1 × L-tartrate, at a net charge of q"], "method": {"solvent": "There are two models of the water, both inside a continuum. The fuller one gives each solute 12 explicit outer waters, beyond any that are bound to its centre. The other has no outer waters. The continuum has no hydrogen bonds, and hydrates small or highly charged ions too weakly, so without outer waters a reaction that neutralises charge is often too favourable by many powers of ten.", "structures": "The learned potential OrbMol-v2, with a cheap continuum and corrections from DFT, searched the number of bound waters, the donors, the protons' places, the shape and the conformation. The lowest forms were then relaxed in B3LYP-D4 by PySCF, in C-PCM water with SMD's radii, with def2-SVP on H to F, def2-TZVP on heavier atoms (less the main groups' f functions), and diffuse functions on N, chalcogens and halogens. They were ranked by their free energy in ωB97M-V, the main method, less 8 kJ/mol for each bound water, which is our estimate of its gain from outer waters. The lowest was given outer waters, as were any close second and any likely form with one or two more bound waters, which may last only among outer ones. The lowest of those was then taken, by that method and the potential's vibrations, or by DFT's own where those were in doubt. It's used in every method. The model with no outer waters uses the form from which that cluster was begun, which needn't be its own lowest. Except under its clusters, a species is described below as it is with no outer waters.", "outer_waters": "The learned potential searched about 250 arrangements of the outer waters on that form, and B3LYP-D4 relaxed the whole of the likeliest cluster in which the solute keeps its protons and ligands. Its vibrations are from one-sided differences of DFT's forces, less the potential's estimate of their anharmonic error. A solute X has the chemical potential of X(H₂O)₁₂, less that of (H₂O)₁₂ at a twelfth of the liquid's concentration. One minimum so stands for the liquid's many arrangements. Bound waters may come off as it relaxes, which leaves more than 12 outer ones, and those further ones are subtracted at water's own chemical potential. The solute's conformation isn't searched again among the waters, so it may keep an inner hydrogen bond that they would really open. A free ligand, or an ion with only water's ligands, usually has the mean of two or three independent searches. Any CCSD(T) value with outer waters is ωB97M-V's, plus what CCSD(T) changes in the reaction without them, in which each proton is for this counted as H₃O⁺ less H₂O. There is none if a species has another form among the waters.", "free_energies": "All methods share the terms for nuclear motion: a rigid rotor with B3LYP-D4's unscaled harmonic vibrations, from differences of its forces, with Grimme's free-rotor entropy for modes under about 100 cm⁻¹. Small imaginary wavenumbers, which waters' nearly free turns often give, count as real. The terms include the spin's multiplicity and the symmetry number, which for a complex and its clusters is that of its donors on the nearest ideal polyhedron, halved if it's chiral and its ligand isn't. A linear complex has the whole molecule's, if that is larger. Other forms, conformers and orbital degeneracy aren't counted. Solutes are at 1 mol/L, and water is the pure liquid.", "stand_ins": "So it searched again, with a closed-shell element standing in for the centre, for the outer waters of [RuO(OH)₄], and for the outer waters of [RuO₂(C₄H₄O₆)(H₂O)]. DFT relaxed both results with the real element, and the second was taken if it was clearly lower or a new form.", "energies": "Final energies are single points by PySCF, in the def2-TZVPD basis with density fitting, in SMD's continuum of water at 25 °C, with SMD18's radii for Br and I and at least 2 Å for each metal. Elements past Kr have def2's scalar-relativistic core potentials, and there is no other relativity, no spin–orbit coupling and no counterpoise correction. The second continuum is C-PCM, with 1.2 times the van der Waals radii (1.32 Å for H, and at least 2.4 Å for metals) and no surface tensions. The values in a vacuum are on the same structures. There most ions with two or more negative charges don't bind their last electrons, which only the basis holds in. Open shells are unrestricted. Several fillings of the centre's open shell were tried where its levels lie close.", "water": "With outer waters, a water molecule's chemical potential is the step from (H₂O)₁₂ to (H₂O)₁₃, by the means of about 16 searches of each. Without them, it's that of one molecule in the continuum, at 55.34 mol/L.", "properties": "Charges, spins and Wiberg's bond orders are of ωB97M-V's orbitals in SMD, in intrinsic atomic orbitals that are built on the free atoms' Hartree–Fock orbitals. The frontier levels are that calculation's too, where the lowest empty one is often a diffuse state, and the dipole is about the centre of mass.", "tests": "Of 464 species that were searched again with twice the starts, 13 came out over 14 kJ/mol lower with outer waters, which is 2.5 powers of ten in a constant, and 13 as much higher. The largest fall was 25 kJ/mol. Of 925 searches of outer waters on ions that had several, 1 ended over 25 kJ/mol above their middle one, or the lower of two. Such a stray is left out, but wouldn't be noticed in a complex with a ligand, which nearly always has only one. In 189 reactions with no outer waters, ωB97M-V/def2-QZVPPD was 2.9 kJ/mol from the main method on average (4.2% of their free energies' mean size). In 189 reactions with no outer waters, ωB97M-V by Psi4 was 0.9 kJ/mol from the main method on average (1.3% of their free energies' mean size).", "runs": "The runs below include those on rival forms, whose warnings needn't apply to the forms that are used."}, "doubts": ["Some of these results are doubtful; see the notes after them."], "results": [{"model": "with 12 outer waters", "equation": "[RuO(OH)₄] + C₄H₆O₆ ⇌ [RuO₂(C₄H₄O₆)(H₂O)] + 2 H₂O", "known_error": "We found too few measured constants of this sort to check it. As a rough guide, this is the check of our binding constants. Against 553 binding constants that were measured, or follow from measured constants, ωB97M-V's values with 12 outer waters were 2.5 powers of ten off on average (50% of their mean size), with a mean error of +1.8.", "scatter": "Independent searches of one solute's outer waters scatter by about 6 kJ/mol, which here is a standard deviation of about 1.3 in the value.", "log₁₀ K of exchange": {"ωB97M-V": 3.7, "PBE0-D3(BJ)": 6.4, "r²SCAN-D4": 4.3}, "agreement": "The 3 methods agree in sign, and span 2.7, or 73% of ωB97M-V's value. They share the structures and the model of the water, whose errors aren't in that spread."}, {"model": "with no outer waters", "equation": "[RuO(OH)₄] + C₄H₆O₆ ⇌ [RuO₂(C₄H₄O₆)(H₂O)] + 2 H₂O", "known_error": "We found too few measured constants of this sort to check it. As a rough guide, this is the check of our binding constants. Against 553 binding constants that were measured, or follow from measured constants, ωB97M-V's values with no outer waters were 9.3 powers of ten off on average (185% of their mean size), with a mean error of +9.3.", "log₁₀ K of exchange": {"ωB97M-V": 0.8, "PBE0-D3(BJ)": 1.8, "r²SCAN-D4": 0.6, "LC-ωPBE-D3(BJ)": 3.4}, "agreement": "The 4 methods agree in sign, and span 2.8. They share the structures and the model of the water, whose errors aren't in that spread.", "in_another_continuum": {"ωB97M-V in C-PCM": -2.0}}], "free_energy's_parts_kJ_per_mol": {"ωB97M-V energy in a vacuum": 122.0, "ωB97M-V SMD solvation": -99.6, "B3LYP-D4 nuclear motion, with spin and symmetry": -26.9, "total with no outer waters": -4.5, "ωB97M-V change to the model with outer waters": -16.3, "total with 12 outer waters": -20.8}, "species": [{"species": "[RuO(OH)₄]", "spin": "singlet", "spins_tried": ["triplet", "singlet"], "coordination_number": 5, "shape": "distorted square pyramidal", "bonds_to_the_centre": [{"donor": "O", "B3LYP-D4_lengths_Å": [1.636], "ωB97M-V_bond_orders": [1.68]}, {"donor": "OH", "B3LYP-D4_lengths_Å": [1.892, 1.893, 1.893, 1.893], "ωB97M-V_bond_orders": [0.7, 0.7, 0.7, 0.7]}], "ωB97M-V_charges_e": {"Ru": 1.88, "OH, on average": -0.37, "O": -0.41}, "most_positive_proton": {"on": "O", "ωB97M-V_charge_e": 0.408, "B3LYP-D4_bond_length_Å": 0.976}, "ωB97M-V_levels_eV": {"highest filled": -11.274, "lowest empty": -1.442}, "ωB97M-V_dipole_D": 0.6, "ωB97M-V_SMD_solvation_energy_kJ_per_mol": -49.8, "B3LYP-D4_zero_point_energy_kJ_per_mol": 158.2, "symmetry_number": 4, "searched": {"relaxations by the learned potential": 660, "constitutions ranked by DFT": 39, "forms that DFT began to relax": 20}, "other_forms": [{"form": "[RuO₂(OH)₂(H₂O)]", "spin": "triplet", "shape": "trigonal bipyramidal", "donors": {"O": 2, "OH": 2, "H₂O": 1}, "free_energy_above_it_with_no_outer_waters_kJ_per_mol": {"ωB97M-V": 28.6, "PBE0-D3(BJ)": 22.5, "r²SCAN-D4": 25.8, "LC-ωPBE-D3(BJ)": 19.2}}], "forms_compared_with_outer_waters": {"about": "Each is from its own search, and as DFT left it. Their free energies are by ωB97M-V and the learned potential's vibrations, and are unsure by about 10 kJ/mol. ", "forms": [{"form": "[RuO(OH)₄]", "spin": "singlet", "shape": "square pyramidal", "donors": {"OH": 4, "O": 1}, "free_energy_kJ_per_mol": 0}, {"form": "[RuO₂(OH)₂(H₂O)]", "spin": "triplet", "shape": "trigonal bipyramidal", "donors": {"O": 2, "OH": 2, "H₂O": 1}, "free_energy_kJ_per_mol": 9}]}, "its_clusters_with_outer_waters": [{"hydrogen_bonds_given_to_the_outer_waters": 3, "hydrogen_bonds_taken_from_them": 4, "ωB97M-V_charge_on_them_e": 0.06, "B3LYP-D4_bonds_to_the_centre_Å": {"O": [1.637], "OH": [1.889, 1.89, 1.891, 1.909]}, "ωB97M-V_chemical_potential_less_that_with_no_outer_waters_kJ_per_mol": 18.0}, {"hydrogen_bonds_given_to_the_outer_waters": 4, "hydrogen_bonds_taken_from_them": 5, "ωB97M-V_charge_on_them_e": 0.05, "B3LYP-D4_bonds_to_the_centre_Å": {"O": [1.636], "OH": [1.89, 1.891, 1.895, 1.902]}, "ωB97M-V_chemical_potential_less_that_with_no_outer_waters_kJ_per_mol": 11.6}, {"hydrogen_bonds_given_to_the_outer_waters": 3, "hydrogen_bonds_taken_from_them": 5, "ωB97M-V_charge_on_them_e": 0.02, "B3LYP-D4_bonds_to_the_centre_Å": {"O": [1.636], "OH": [1.887, 1.889, 1.899, 1.905]}, "ωB97M-V_chemical_potential_less_that_with_no_outer_waters_kJ_per_mol": 22.0}]}, {"species": "C₄H₆O₆", "spin": "singlet", "the_ligands'_movable_protons_are_on": {"carboxyl O": 2, "alcohol O": 2}, "most_positive_proton": {"on": "O", "ωB97M-V_charge_e": 0.438, "B3LYP-D4_bond_length_Å": 0.977}, "ωB97M-V_most_negative_donor's_charge_e": -0.63, "ωB97M-V_levels_eV": {"highest filled": -10.452, "lowest empty": 0.773}, "ωB97M-V_dipole_D": 5.71, "ωB97M-V_SMD_solvation_energy_kJ_per_mol": -78.4, "B3LYP-D4_zero_point_energy_kJ_per_mol": 299.2, "symmetry_number": 1, "searched": {"relaxations by the learned potential": 220, "constitutions ranked by DFT": 1, "forms that DFT began to relax": 5}, "its_clusters_with_outer_waters": [{"hydrogen_bonds_given_to_the_outer_waters": 3, "hydrogen_bonds_taken_from_them": 6, "ωB97M-V_charge_on_them_e": 0.05, "ωB97M-V_chemical_potential_less_that_with_no_outer_waters_kJ_per_mol": 4.9}, {"hydrogen_bonds_given_to_the_outer_waters": 4, "hydrogen_bonds_taken_from_them": 5, "ωB97M-V_charge_on_them_e": 0.13, "ωB97M-V_chemical_potential_less_that_with_no_outer_waters_kJ_per_mol": 5.6}, {"hydrogen_bonds_given_to_the_outer_waters": 3, "hydrogen_bonds_taken_from_them": 4, "ωB97M-V_charge_on_them_e": 0.14, "ωB97M-V_chemical_potential_less_that_with_no_outer_waters_kJ_per_mol": -3.9}]}, {"species": "[RuO₂(C₄H₄O₆)(H₂O)]", "spin": "triplet", "spins_tried": ["triplet", "singlet"], "ωB97M-V_⟨S²⟩": 2.01, "coordination_number": 5, "shape": "trigonal bipyramidal", "opposite_each_other": ["H₂O and carboxyl O of C₄H₄O₆"], "bonds_to_the_centre": [{"donor": "alcohol O of C₄H₄O₆", "B3LYP-D4_lengths_Å": [1.868], "ωB97M-V_bond_orders": [0.68]}, {"donor": "carboxyl O of C₄H₄O₆", "B3LYP-D4_lengths_Å": [1.998], "ωB97M-V_bond_orders": [0.45]}, {"donor": "O", "B3LYP-D4_lengths_Å": [1.711, 1.711], "ωB97M-V_bond_orders": [1.49, 1.49]}, {"donor": "H₂O", "B3LYP-D4_lengths_Å": [2.118], "ωB97M-V_bond_orders": [0.28]}], "ωB97M-V_charges_e": {"Ru": 1.77, "C₄H₄O₆": -0.97, "O, on average": -0.51, "H₂O": 0.22}, "ωB97M-V_spin_on_the_centre": 0.87, "the_ligands'_movable_protons_are_on": {"alcohol O": 1, "carboxyl O": 1}, "most_positive_proton": {"on": "O", "ωB97M-V_charge_e": 0.455, "B3LYP-D4_bond_length_Å": 0.975}, "ωB97M-V_levels_eV": {"highest filled": -10.336, "lowest empty": -2.241}, "ωB97M-V_dipole_D": 14.23, "ωB97M-V_SMD_solvation_energy_kJ_per_mol": -166.3, "B3LYP-D4_zero_point_energy_kJ_per_mol": 326.1, "symmetry_number": 1, "searched": {"relaxations by the learned potential": 528, "constitutions ranked by DFT": 64, "forms that DFT began to relax": 17}, "other_forms": [{"form": "[RuO(C₄H₄O₆)(OH)₂]", "spin": "singlet", "shape": "square pyramidal", "donors": {"alcohol O of C₄H₄O₆": 2, "OH": 2, "O": 1}, "the_ligands'_movable_protons_are_on": {"carboxyl O": 2}, "free_energy_above_it_with_no_outer_waters_kJ_per_mol": {"ωB97M-V": -15.4, "PBE0-D3(BJ)": -13.2, "r²SCAN-D4": -19.9, "LC-ωPBE-D3(BJ)": -5.6}}, {"form": "[RuO(C₄H₅O₆)(OH)₃]", "spin": "singlet", "shape": "square pyramidal", "donors": {"alcohol O of C₄H₅O₆": 1, "OH": 3, "O": 1}, "the_ligands'_movable_protons_are_on": {"carboxyl O": 2, "alcohol O": 1}, "free_energy_above_it_with_no_outer_waters_kJ_per_mol": {"ωB97M-V": 12.9, "PBE0-D3(BJ)": 19.6, "r²SCAN-D4": 10.1, "LC-ωPBE-D3(BJ)": 27.0}}, {"form": "[RuO₂(C₄H₄O₆)(H₂O)₂]", "spin": "triplet", "shape": "octahedral", "donors": {"carboxyl O of C₄H₄O₆": 1, "alcohol O of C₄H₄O₆": 1, "O": 2, "H₂O": 2}, "the_ligands'_movable_protons_are_on": {"alcohol O": 1, "carboxyl O": 1}, "free_energy_above_it_with_no_outer_waters_kJ_per_mol": {"ωB97M-V": 17.8, "PBE0-D3(BJ)": 21.9, "r²SCAN-D4": 8.4, "LC-ωPBE-D3(BJ)": 26.2}}], "B3LYP-D4_harmonic_wavenumbers_cm⁻¹": "20 42 50 79 81 110 149 155 204 222 241 258 271 283 307 356 398 408 414 474 528 552 591 611 629 670 684 792 811 839 857 894 905 916 996 1055 1136 1171 1240 1262 1284 1313 1323 1373 1402 1598 1726 1760 3092 3097 3686 3694 3751 3768", "B3LYP-D4_atoms_Å": "Ru 0.000 0.000 0.000; O -1.491 1.121 -0.714; C -1.674 2.278 -0.119; O -2.539 3.068 -0.453; C -0.705 2.543 1.036; O 0.231 1.475 1.123; C -1.471 2.666 2.364; O -2.258 1.537 2.634; C -0.487 3.036 3.480; O 0.192 4.043 3.438; O -0.460 2.162 4.476; H -0.163 3.480 0.832; H -2.152 3.527 2.266; O -0.997 -1.340 0.369; O 1.636 -0.953 0.948; O 0.780 -0.151 -1.516; H -1.696 0.747 2.705; H 0.180 2.452 5.156; H 2.466 -0.446 0.880; H 1.490 -1.109 1.899", "forms_compared_with_outer_waters": {"about": "Each is from its own search, and as DFT left it. Their free energies are by ωB97M-V and B3LYP-D4's vibrations, since the learned potential's were in doubt here.", "forms": [{"form": "[RuO₂(C₄H₄O₆)(H₂O)]", "spin": "triplet", "shape": "trigonal bipyramidal", "donors": {"carboxyl O of C₄H₄O₆": 1, "alcohol O of C₄H₄O₆": 1, "O": 2, "H₂O": 1}, "the_ligands'_movable_protons_are_on": {"alcohol O": 1, "carboxyl O": 1}, "free_energy_kJ_per_mol": 0}, {"form": "[RuO(C₄H₄O₆)(OH)₂]", "spin": "singlet", "shape": "square pyramidal", "donors": {"alcohol O of C₄H₄O₆": 2, "OH": 2, "O": 1}, "the_ligands'_movable_protons_are_on": {"carboxyl O": 2}, "free_energy_kJ_per_mol": 0}]}, "its_clusters_with_outer_waters": [{"hydrogen_bonds_given_to_the_outer_waters": 4, "hydrogen_bonds_taken_from_them": 3, "ωB97M-V_charge_on_them_e": 0.28, "B3LYP-D4_bonds_to_the_centre_Å": {"alcohol O of C₄H₄O₆": [1.874], "carboxyl O of C₄H₄O₆": [2.024], "O": [1.711, 1.711], "H₂O": [2.064]}, "ωB97M-V_chemical_potential_less_that_with_no_outer_waters_kJ_per_mol": -15.0}], "the_first_cluster's_B3LYP-D4_atoms_Å": "Ru 0.000 0.000 0.000; O -0.484 1.629 -1.099; C -0.682 2.720 -0.401; O -1.094 3.763 -0.886; C -0.339 2.582 1.085; O 0.235 1.309 1.320; C -1.583 2.730 1.981; O -2.485 1.674 1.774; C -1.158 2.883 3.448; O -0.166 3.526 3.766; O -1.963 2.280 4.285; H 0.394 3.362 1.340; H -2.086 3.673 1.706; O -1.456 -0.809 -0.395; O 0.368 -1.390 1.481; O 1.312 -0.495 -0.980; H -2.149 0.844 2.200; H -1.638 2.267 5.245; H 1.270 -1.231 1.937; H -0.355 -1.168 2.173; O -1.594 -0.663 2.979; H -2.246 -1.404 2.880; H -1.349 -0.643 3.934; O -5.115 1.683 2.496; H -4.163 1.786 2.254; H -5.252 2.294 3.236; O -0.723 -0.681 5.606; H 0.250 -0.544 5.468; H -0.809 -1.553 6.020; O 1.412 2.518 5.875; H 0.996 2.954 5.103; H 0.635 2.323 6.438; O -3.760 -0.962 5.874; H -4.269 -0.853 5.030; H -2.932 -0.476 5.732; O -3.198 -2.821 2.623; H -2.534 -3.268 2.047; H -3.100 -3.220 3.520; O -3.009 -3.557 5.290; H -2.088 -3.681 5.566; H -3.245 -2.645 5.593; O 2.599 -0.866 2.652; H 3.185 -1.629 2.772; H 2.382 -0.551 3.567; O -1.165 1.777 6.713; H -1.800 1.866 7.440; H -1.095 0.811 6.512; O 1.889 -0.051 5.160; H 1.803 0.916 5.386; H 2.501 -0.415 5.820; O -1.152 -3.807 0.995; H -0.716 -4.598 1.346; H -0.495 -3.090 1.100; O -5.153 -0.895 3.521; H -4.559 -1.451 2.982; H -5.133 0.004 3.114"}], "notes_on_the_results": {"doubts": ["[RuO(OH)₄]: In a cluster with outer waters: It has an imaginary wavenumber of 113i cm⁻¹, which was counted as real, so it may not be a minimum."]}, "run_times": ["a search by a learned potential (OrbMol-v2, with a cheap continuum), with single points by B3LYP-D4 in C-PCM water in PySCF, 3 runs (3 to 13 atoms): 18 to 160 s each on 8 vCPUs (AMD EPYC).", "relaxation of the likeliest forms by B3LYP-D4 in C-PCM water, in PySCF, 6 runs (10 to 23 atoms): 38 to 984 s each on 8 vCPUs (AMD EPYC, Intel Xeon).", "a search by a learned potential (OrbMol-v2, with a cheap continuum), with single points and forces by B3LYP-D4 in C-PCM water in PySCF, 3 runs (13 atoms): 103 to 209 s each on 8 vCPUs (AMD EPYC, Intel Xeon).", "relaxation of the likeliest forms by B3LYP-D4 in C-PCM water, in PySCF, 2 runs (3 to 10 atoms): 17 to 259 s each on 4 vCPUs (AMD EPYC, Intel Xeon).", "vibrations by B3LYP-D4 in C-PCM water, in PySCF, 3 runs (3 to 10 atoms): 5 to 292 s each on 4 vCPUs (AMD EPYC).", "def2-TZVPD single points in PySCF, in four functionals in SMD water, and in ωB97M-V also in C-PCM and a vacuum, 15 runs (3 to 20 atoms): 11 to 1,849 s each on 4 vCPUs (AMD EPYC, Intel Xeon).", "a search for forms with more bound waters by a learned potential (OrbMol-v2, with a cheap continuum), with single points by B3LYP-D4 in C-PCM water in PySCF, 2 runs (13 to 23 atoms): 35 to 79 s each on 8 vCPUs (Intel Xeon).", "a search of outer waters by a learned potential (OrbMol-v2, with a cheap continuum), 11 runs (46 to 56 atoms): 585 to 1,635 s each on 32 vCPUs (AMD EPYC, Intel Xeon).", "relaxation with outer waters by B3LYP-D4 in C-PCM water, in PySCF, 17 runs (46 to 56 atoms): 500 to 1,584 s each on 16 vCPUs (AMD EPYC, Intel Xeon).", "a search of outer waters by a learned potential (OrbMol-v2, with a cheap continuum), with a closed-shell stand-in for the centre, 8 runs (46 to 56 atoms): 616 to 1,390 s each on 32 vCPUs (AMD EPYC, Intel Xeon).", "def2-TZVPD single points in PySCF, in three functionals in SMD water, 9 runs (46 to 52 atoms): 940 to 1,621 s each on 16 vCPUs (AMD EPYC, Intel Xeon).", "vibrations with outer waters by B3LYP-D4 in C-PCM water, in PySCF, 19 runs (46 to 56 atoms): 1,044 to 2,899 s each on 32 vCPUs (AMD EPYC, Intel Xeon).", "a search by a learned potential (OrbMol-v2, with a cheap continuum), with single points by B3LYP-D4 in C-PCM water in PySCF (16 atoms): 230 s on 16 vCPUs (AMD EPYC).", "vibrations by B3LYP-D4 in C-PCM water, in PySCF, 6 runs (16 to 23 atoms): 182 to 1,470 s each on 16 vCPUs (AMD EPYC, Intel Xeon).", "a search by a learned potential (OrbMol-v2, with a cheap continuum), with single points and forces by B3LYP-D4 in C-PCM water in PySCF, 2 runs (26 atoms): 1,134 to 2,453 s each on 16 vCPUs (AMD EPYC).", "relaxation of the likeliest forms by B3LYP-D4 in C-PCM water, in PySCF, 2 runs (23 atoms): 387 to 2,237 s each on 16 vCPUs (AMD EPYC).", "def2-TZVPD single points in PySCF, in four functionals in SMD water, and in ωB97M-V also in C-PCM and a vacuum, 5 runs (23 atoms): 813 to 1,407 s each on 8 vCPUs (AMD EPYC, Intel Xeon).", "def2-TZVPD single points in PySCF, in three functionals in SMD water, 2 runs (56 atoms): 1,531 to 1,718 s each on 32 vCPUs (AMD EPYC).", "relaxation with outer waters by B3LYP-D4 in C-PCM water, in PySCF, 2 runs (56 atoms): 1,610 to 2,565 s each on 32 vCPUs (AMD EPYC)."]}